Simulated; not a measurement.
{"layers_of": "B", "formula": "B", "series": "Only the coverage changes.", "face": "Mo(110)", "about": "Part of a network of reactions for the thermal atomic layer deposition of Mo on itself. The slab was cut from the crystal at rev-vdW-DF2's lattice (a = 3.149 Å), and is 6.7 Å thick, with its lowest 50% of atoms held. In rev-vdW-DF2's tests of this slab with Cl, CO and an adatom, a finer k-mesh than the energies' moved an energy of adsorption by up to 0.03 eV (1.5%), a wider cell (where the site was the same) by 0.02 eV (0.8%), and more held layers by 0.02 eV (0.9%), where the percentages are of those energies' mean size. ", "method": "Plane-wave PAW DFT in our DFT code. rev-vdW-DF2 made the structures and vibrations, from starts that learned potentials proposed, and r²SCAN+rVV10, optB88-vdW and RPBE are single points on those structures. optB88-vdW is close kin to rev-vdW-DF2, so their agreement shows little. RPBE has no dispersion, so it binds large fragments too weakly, to the slab and to each other. A star marks what is adsorbed. Energies are electronic, with no zero-point energy unless they say so. PET-MAD ran with D3 dispersion. The slab is Mo64, with its lowest 32 atoms held, in a cell of 1.12 nm² by 22.5 Å, with a dipole correction. Its k-mesh is 2×2 shifted for structures and 3×3 for energies, which are extrapolated from a Gaussian smearing of 0.2 eV. Each energy had a search for lower electronic states. rev-vdW-DF2's also tested for a magnet, and the other methods have spin only where it found one. Each layer is the lowest that was found with every copy whole and touching the slab, and with no atom of the slab over about 1.8 Å from its site. It has to repeat with the cell, so an order that doesn't fit is missed. Copies may not come within bonding distance, of about 1.25 single bonds, except by metal, Si or B atoms, or as bare P. Nothing here tests a layer against breaking up, or against a compound of the film.", "known_errors": ["Against 9 binding energies of H, O and small molecules on Ru, Rh and Ir, derived from measurements, the mean absolute error was 0.33 eV (29% of the mean size) in rev-vdW-DF2, 0.49 (43%) in r²SCAN+rVV10, 0.33 (29%) in optB88-vdW and 0.29 (25%) in RPBE. In rev-vdW-DF2, all of them were too strong. RPBE's error is mostly that of NH₃ and two alkanes, which it binds too weakly or not at all. In rev-vdW-DF2, 7 differences between them of over 0.2 eV (0.61 on average) were 25% off, and 100% had the right sign. So rev-vdW-DF2 missed our pass mark (0.2 eV and 25%, with differences under 50% off and 85% right in sign). Trends between faces are barely tested. No measured case had a halogen, a precursor or a large ligand, or was on Mo or a compound.", "Against the 7 densest layers seen in vacuum on Ru and Rh, the mean absolute error was 0.10 of a layer (17% of the mean size) in rev-vdW-DF2, 0.14 (23%) in r²SCAN+rVV10, 0.10 (17%) in optB88-vdW and 0.08 (14%) in RPBE. Ours end where one more molecule binds by under 30 kT, partly at assumed temperatures, and Cl's and Br's were 56% and 31% too dense in rev-vdW-DF2, though slow sticking may limit the measured ones. Against 2 measured falls of binding with coverage on Ru, the mean absolute error was 0.18 eV (41% of the mean size) in rev-vdW-DF2, 0.15 (34%) in r²SCAN+rVV10, 0.18 (40%) in optB88-vdW and 0.07 (16%) in RPBE. So rev-vdW-DF2 met our pass mark (20% in the layers, and 0.2 eV and 50% in the falls). No measured case was of a large ligand, or on Mo or a compound.", "For 42 random fragments and faces, a search twice as long from another seed differed by 0.010 eV a copy on average over 216 counts (4% of their mean change with coverage), and 0.24 at worst, where no atom of the slab had moved by over 0.8 Å. Where one had, it was 0.037 eV a copy on average over 69 counts (11% of their mean change with coverage), and 0.23 at worst.", "In 54 random cases with no spin in the narrower cells, VASP's r²SCAN+rVV10 gave the changes in a copy's mean energy with coverage within 0.011 eV of this program's on average (2.4% of their mean size), and 0.05 eV at worst."], "search": "At each count the learned potential PET-MAD began 64 to 128 relaxations, of ordered and random arrangements and of changes to the lowest. Another learned potential also ranked the lowest, with short anneals. DFT relaxed up to 4 of each count, and a lower one may exist.", "reaction": "BH3(g) → B* + 1.5 H2(g)", "how_to_read": "A further copy's energy is the mean for those added since the row before. Structures have z from the clean slab's highest atom. Only the last listed copy vibrates, with everything else still, and it needn't be a typical one.", "clean_face_in_rev-vdW-DF2": {"sides_Å": [[10.91, 0.0], [-3.64, 10.28]], "repeats_of_its_smallest_cell": 16, "work_function_eV": 4.84, "highest_atoms_Å": "Mo 0.00 0.00 -2.14; Mo -0.91 2.57 -2.14; Mo -1.82 5.14 -2.14; Mo -2.73 7.71 -2.14; Mo 2.73 0.00 -2.14; Mo 1.82 2.57 -2.14; Mo 0.91 5.14 -2.14; Mo 0.00 7.71 -2.14; Mo 5.45 0.00 -2.14; Mo 4.54 2.57 -2.14; Mo 3.64 5.14 -2.14; Mo 2.73 7.71 -2.14; Mo 8.18 0.00 -2.14; Mo 7.27 2.57 -2.14; Mo 6.36 5.14 -2.14; Mo 5.45 7.71 -2.14; Mo 0.91 1.28 0.00; Mo 0.00 3.86 0.00; Mo -0.91 6.43 0.00; Mo -1.82 9.00 0.00; Mo 3.64 1.29 0.00; Mo 2.73 3.86 0.00; Mo 1.82 6.43 0.00; Mo 0.91 9.00 0.00; Mo 6.36 1.29 0.00; Mo 5.45 3.86 0.00; Mo 4.54 6.43 0.00; Mo 3.64 9.00 0.00; Mo 9.09 1.29 0.00; Mo 8.18 3.86 0.00; Mo 7.27 6.43 0.00; Mo 6.36 9.00 0.00"}, "layers": [{"copies": 1, "per_nm²": 0.9, "each_further_copy_eV": {"rev-vdW-DF2": -0.97, "r²SCAN+rVV10": -1.07, "optB88-vdW": -0.84, "RPBE": -0.77, "range": "0.30 eV, 33% of their mean size (0.23 eV without RPBE)", "signs": "agree"}, "in_rev-vdW-DF2": {"copies_by_their_bonds": {"B to 4 Mo": 1}, "bonds_to_the_slab_Å": {"B–Mo": "2.09 to 2.41"}, "mean_bader_charge_e": -0.7, "work_function_eV": 4.99, "largest_move_of_a_slab_atom_Å": 0.14, "the_last_copy's_wavenumbers_cm-1": "285 512 573", "structure_Å": "B 10.00 2.57 1.21"}}, {"copies": 3, "per_nm²": 2.7, "each_further_copy_eV": {"rev-vdW-DF2": -1.47, "r²SCAN+rVV10": -1.51, "optB88-vdW": -1.33, "RPBE": -1.24, "range": "0.27 eV, 19% of their mean size (0.18 eV without RPBE)", "signs": "agree"}, "mean_of_all_copies_eV": {"rev-vdW-DF2": -1.3, "r²SCAN+rVV10": -1.37, "optB88-vdW": -1.17, "RPBE": -1.08}, "in_rev-vdW-DF2": {"copies_by_their_bonds": {"B to 3 Mo": 2, "B to 4 Mo": 1}, "bonds_to_the_slab_Å": {"B–Mo": "2.13 to 2.73"}, "to_the_nearest_other_copy_Å": "1.62 to 1.71", "contacts_of_bonding_length_between_copies": {"B–B": 2}, "mean_bader_charge_e": -0.49, "work_function_eV": 5.09, "largest_move_of_a_slab_atom_Å": 0.19, "the_last_copy_is_bonded": "B to 3 Mo", "the_last_copy's_wavenumbers_cm-1": "412 539 814", "structure_Å": "B 9.39 2.97 1.50; B -3.76 10.52 1.35; B -0.28 1.93 1.56"}}, {"copies": 6, "per_nm²": 5.3, "each_further_copy_eV": {"rev-vdW-DF2": -1.58, "r²SCAN+rVV10": -1.62, "optB88-vdW": -1.41, "RPBE": -1.35, "range": "0.27 eV, 18% of their mean size (0.21 eV without RPBE)", "signs": "agree"}, "mean_of_all_copies_eV": {"rev-vdW-DF2": -1.44, "r²SCAN+rVV10": -1.49, "optB88-vdW": -1.29, "RPBE": -1.21}, "in_rev-vdW-DF2": {"copies_by_their_bonds": {"B to 3 Mo": 6}, "bonds_to_the_slab_Å": {"B–Mo": "2.18 to 2.33"}, "to_the_nearest_other_copy_Å": "1.65 to 1.72", "contacts_of_bonding_length_between_copies": {"B–B": 6}, "mean_bader_charge_e": -0.39, "work_function_eV": 5.24, "largest_move_of_a_slab_atom_Å": 0.19, "the_last_copy's_wavenumbers_cm-1": "478 514 681", "structure_Å": "B 2.21 2.30 1.53; B 3.80 2.95 1.60; B 2.12 0.58 1.60; B 5.15 1.99 1.60; B -0.16 9.90 1.60; B 5.07 0.27 1.53"}}, {"copies": 9, "per_nm²": 8.0, "each_further_copy_eV": {"rev-vdW-DF2": -1.38, "r²SCAN+rVV10": -1.51, "optB88-vdW": -1.2, "RPBE": -1.15, "range": "0.36 eV, 27% of their mean size (0.31 eV without RPBE)", "signs": "agree"}, "mean_of_all_copies_eV": {"rev-vdW-DF2": -1.42, "r²SCAN+rVV10": -1.5, "optB88-vdW": -1.26, "RPBE": -1.19}, "in_rev-vdW-DF2": {"copies_by_their_bonds": {"B to 3 Mo": 6, "B to 4 Mo": 1, "B to 1 Mo": 1, "B to 5 Mo": 1}, "bonds_to_the_slab_Å": {"B–Mo": "2.06 to 2.76"}, "to_the_nearest_other_copy_Å": "1.66 to 3.63", "contacts_of_bonding_length_between_copies": {"B–B": 12}, "mean_bader_charge_e": -0.41, "work_function_eV": 5.07, "largest_move_of_a_slab_atom_Å": 0.42, "the_last_copy_is_bonded": "B to 5 Mo", "the_last_copy's_wavenumbers_cm-1": "283 500 746", "structure_Å": "B 0.71 5.33 1.29; B 3.83 3.02 1.68; B 2.29 2.30 1.64; B 5.20 2.07 1.66; B 3.70 1.36 2.23; B 2.18 0.64 1.71; B 5.07 0.38 1.61; B -0.09 9.98 1.70; B 8.16 7.69 0.67"}}, {"copies": 12, "per_nm²": 10.7, "each_further_copy_eV": {"rev-vdW-DF2": -1.53, "r²SCAN+rVV10": -1.55, "optB88-vdW": -1.34, "RPBE": -1.35, "range": "0.21 eV, 15% of their mean size (0.21 eV without RPBE)", "signs": "agree"}, "mean_of_all_copies_eV": {"rev-vdW-DF2": -1.45, "r²SCAN+rVV10": -1.51, "optB88-vdW": -1.28, "RPBE": -1.23}, "in_rev-vdW-DF2": {"copies_by_their_bonds": {"B to 3 Mo": 10, "B to 1 Mo": 2}, "bonds_to_the_slab_Å": {"B–Mo": "2.17 to 2.53"}, "to_the_nearest_other_copy_Å": "1.63 to 1.75", "contacts_of_bonding_length_between_copies": {"B–B": 23}, "mean_bader_charge_e": -0.28, "work_function_eV": 4.85, "largest_move_of_a_slab_atom_Å": 0.31, "the_last_copy_is_bonded": "B to 3 Mo", "the_last_copy's_wavenumbers_cm-1": "445 609 824", "structure_Å": "B 8.69 7.22 1.72; B 6.91 4.77 1.86; B 5.80 7.52 1.57; B 7.37 8.19 1.65; B 8.55 5.52 1.86; B 8.31 3.73 2.27; B 8.08 2.10 1.65; B 5.64 5.86 1.69; B 7.15 6.55 2.27; B -1.26 2.77 1.57; B -1.10 4.43 1.69; B 6.76 3.06 1.73"}}, {"copies": 16, "per_nm²": 14.3, "each_further_copy_eV": {"rev-vdW-DF2": -1.28, "r²SCAN+rVV10": -1.23, "optB88-vdW": -1.14, "RPBE": -0.99, "range": "0.29 eV, 25% of their mean size (0.14 eV without RPBE)", "signs": "agree"}, "mean_of_all_copies_eV": {"rev-vdW-DF2": -1.41, "r²SCAN+rVV10": -1.44, "optB88-vdW": -1.24, "RPBE": -1.17}, "in_rev-vdW-DF2": {"copies_by_their_bonds": {"B to 3 Mo": 14, "B to 4 Mo": 2}, "bonds_to_the_slab_Å": {"B–Mo": "2.15 to 2.58"}, "to_the_nearest_other_copy_Å": "1.63 to 1.76", "contacts_of_bonding_length_between_copies": {"B–B": 21}, "mean_bader_charge_e": -0.32, "work_function_eV": 5.65, "largest_move_of_a_slab_atom_Å": 0.43, "the_last_copy_is_bonded": "B to 3 Mo", "the_last_copy's_wavenumbers_cm-1": "437 568 686", "structure_Å": "B 2.19 8.32 1.75; B 3.51 7.37 1.67; B 2.19 10.03 1.85; B 2.62 0.11 1.46; B 4.28 0.76 1.73; B -2.66 9.80 1.60; B 5.04 8.07 1.59; B 7.48 0.53 1.89; B 1.30 2.81 1.69; B 2.76 1.89 1.73; B 9.20 2.97 1.68; B 10.46 0.35 1.85; B 7.70 2.27 1.63; B 4.32 2.48 1.36; B -0.28 2.12 1.84; B 5.22 9.81 1.86"}}, {"copies": 19, "per_nm²": 16.9, "each_further_copy_eV": {"rev-vdW-DF2": -1.27, "r²SCAN+rVV10": -1.33, "optB88-vdW": -1.06, "RPBE": -1.04, "range": "0.29 eV, 25% of their mean size (0.27 eV without RPBE)", "signs": "agree"}, "mean_of_all_copies_eV": {"rev-vdW-DF2": -1.39, "r²SCAN+rVV10": -1.42, "optB88-vdW": -1.21, "RPBE": -1.15}, "in_rev-vdW-DF2": {"copies_by_their_bonds": {"B to 3 Mo": 15, "B to 4 Mo": 3, "B to 1 Mo": 1}, "bonds_to_the_slab_Å": {"B–Mo": "2.13 to 2.60"}, "to_the_nearest_other_copy_Å": "1.64 to 1.79", "contacts_of_bonding_length_between_copies": {"B–B": 29}, "mean_bader_charge_e": -0.3, "work_function_eV": 5.41, "largest_move_of_a_slab_atom_Å": 0.42, "the_last_copy_is_bonded": "B to 3 Mo", "the_last_copy's_wavenumbers_cm-1": "472 527 805", "structure_Å": "B 4.34 2.49 1.38; B 7.71 2.21 1.69; B 8.25 7.87 1.45; B 9.20 2.90 1.70; B 7.41 0.52 1.96; B 9.05 1.24 2.36; B 2.76 1.89 1.77; B -2.64 9.59 1.73; B 5.21 9.81 1.81; B -0.28 2.07 1.90; B 2.00 8.23 1.83; B 10.46 0.28 1.87; B 1.29 2.78 1.75; B 2.16 10.02 1.93; B 0.45 7.50 1.42; B 0.66 11.05 1.76; B 2.66 0.14 1.45; B 4.97 8.07 1.60; B 3.45 7.40 1.67"}}, {"copies": 25, "per_nm²": 22.3, "each_further_copy_eV": {"rev-vdW-DF2": -1.51, "r²SCAN+rVV10": -1.47, "optB88-vdW": -1.33, "RPBE": -1.25, "range": "0.26 eV, 19% of their mean size (0.18 eV without RPBE)", "signs": "agree"}, "mean_of_all_copies_eV": {"rev-vdW-DF2": -1.42, "r²SCAN+rVV10": -1.43, "optB88-vdW": -1.24, "RPBE": -1.17}, "in_rev-vdW-DF2": {"copies_by_their_bonds": {"B to 3 Mo": 21, "B to 4 Mo": 4}, "bonds_to_the_slab_Å": {"B–Mo": "2.18 to 2.54"}, "to_the_nearest_other_copy_Å": "1.64 to 1.80", "contacts_of_bonding_length_between_copies": {"B–B": 38}, "mean_bader_charge_e": -0.28, "work_function_eV": 5.88, "largest_move_of_a_slab_atom_Å": 0.46, "the_last_copy_is_bonded": "B to 3 Mo", "the_last_copy's_wavenumbers_cm-1": "439 530 635", "structure_Å": "B 7.66 2.30 1.93; B 10.51 0.28 1.93; B 9.30 3.07 1.98; B -0.22 2.08 1.98; B 7.48 0.49 1.98; B 5.24 9.80 1.98; B 6.29 3.26 1.71; B -2.66 9.59 1.74; B 5.08 8.02 1.92; B 2.23 10.02 1.92; B -1.43 4.84 1.92; B 1.40 2.82 1.92; B 6.47 5.17 1.45; B 8.06 5.91 1.80; B 2.72 0.10 1.47; B -2.83 7.69 1.47; B 4.55 2.46 1.45; B 2.90 1.85 1.79; B 3.48 7.41 1.83; B 4.38 0.71 1.80; B 2.04 8.20 1.89; B 1.45 4.53 1.83; B 0.22 5.62 1.89; B 0.51 7.35 1.57; B 6.50 6.94 1.79"}}, {"copies": 26, "per_nm²": 23.2, "each_further_copy_eV": {"rev-vdW-DF2": -1.27, "r²SCAN+rVV10": -1.22, "optB88-vdW": -1.06, "RPBE": -0.99, "range": "0.28 eV, 25% of their mean size (0.21 eV without RPBE)", "signs": "agree"}, "mean_of_all_copies_eV": {"rev-vdW-DF2": -1.41, "r²SCAN+rVV10": -1.43, "optB88-vdW": -1.24, "RPBE": -1.17}, "in_rev-vdW-DF2": {"copies_by_their_bonds": {"B to 3 Mo": 22, "B to 4 Mo": 4}, "bonds_to_the_slab_Å": {"B–Mo": "2.19 to 2.56"}, "to_the_nearest_other_copy_Å": "1.68 to 1.79", "contacts_of_bonding_length_between_copies": {"B–B": 40}, "mean_bader_charge_e": -0.27, "work_function_eV": 5.95, "largest_move_of_a_slab_atom_Å": 0.36, "the_last_copy_is_bonded": "B to 3 Mo", "the_last_copy's_wavenumbers_cm-1": "430 521 646", "structure_Å": "B 7.67 2.29 1.94; B 10.51 0.28 1.94; B 9.31 3.08 1.97; B -0.20 2.10 1.97; B 7.47 0.47 1.97; B 5.23 9.77 1.97; B 6.30 3.26 1.74; B -2.67 9.60 1.74; B 5.08 8.00 1.91; B 2.22 10.03 1.91; B -1.44 4.85 1.91; B 1.42 2.83 1.91; B 6.48 5.16 1.47; B 8.06 5.92 1.80; B 2.70 0.12 1.47; B -2.84 7.69 1.47; B 4.57 2.45 1.47; B 2.89 1.86 1.80; B 3.39 7.19 1.92; B 4.38 0.71 1.80; B 2.01 8.17 1.92; B 1.62 4.69 1.92; B 0.24 5.66 1.92; B 3.12 5.50 1.67; B 0.51 7.35 1.67; B 6.48 6.94 1.80"}}], "denser_layers": "The search stopped at our limit of 24 copies a nm². The last rows may lie past any real saturation.", "unevenness": "In rev-vdW-DF2 these counts lie above patches of a thinner and a denser layer: 3 (0.45 eV a cell), 9 (0.25 eV a cell), 16 (0.42 eV a cell), 19 (0.76 eV a cell). Either the copies gather into islands, or the cell or the search missed a lower arrangement.", "whether_the_methods_agree_on_further_copies": {"margin_eV": 0.05, "on_each_member's_sign": {"agree": 9, "disagree": 0}, "on_each_pair's_order": {"agree": 26, "disagree": 1, "too_close_to_tell": 9}}, "run_times": ["a search for a fragment's layers with the learned potential PET-MAD (90 atoms): 1,291 s on 16 vCPUs (AMD EPYC).", "anneals by molecular dynamics, and relaxations with a learned potential, and not DFT, 9 runs (65 to 90 atoms): 75 to 152 s each on one shared H100.", "relaxations with a learned potential, and not DFT, 9 runs (65 to 90 atoms): 1 to 2 s each on one shared H100.", "rev-vdW-DF2 relaxation of a slab in our DFT code, 33 runs (64 to 90 atoms): 29 to 85 s each on 16 vCPUs (AMD EPYC).", "rev-vdW-DF2 single point on a slab in our DFT code, with a search for lower electronic states, 11 runs (64 to 90 atoms): 19 to 277 s each on 16 vCPUs (AMD EPYC).", "r²SCAN+rVV10 single point on a slab in our DFT code, with a search for lower electronic states, 10 runs (64 to 90 atoms): 110 to 168 s each on 16 vCPUs (AMD EPYC).", "optB88-vdW single point on a slab in our DFT code, with a search for lower electronic states, 10 runs (64 to 90 atoms): 36 to 59 s each on 16 vCPUs (AMD EPYC).", "RPBE single point on a slab in our DFT code, with a search for lower electronic states, 10 runs (64 to 90 atoms): 31 to 41 s each on 16 vCPUs (AMD EPYC).", "rev-vdW-DF2 force constants of an adsorbate by finite differences in our DFT code, 9 runs (65 to 90 atoms): 68 to 135 s each on 16 vCPUs (AMD EPYC)."]}